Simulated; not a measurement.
{"formula": "PtCu3Au4", "space_group": "C2/m", "property": "Bader charges", "method": {"name": "r²SCAN, with Bader's analysis of the density", "program": "our DFT code", "known_error": "In our tests on over 100 crystals, our DFT code's and VASP's mean charges of an element differed by 0.01 e in the median, and by about 0.3 e at most, in perchlorates, where our DFT code's match a calculation with all the electrons."}, "notes": ["Sites are numbered by element in the order of the structure's list, and are given only where an element's atoms differ by 0.05 e or more.", "A Bader charge is not an oxidation state: in a salt it's usually smaller, and in an alloy it also counts how the atoms share the space.", "Our own script averages the atoms' charges, and gives any maximum of the density on a bond between two like atoms of a non-metal or metalloid to those atoms.", "Electrons between the atoms, as in an electride, count as an atom's unless the density has a maximum there.", "The values leave out spin–orbit coupling."], "values": {"mean_charges_e": {"Pt": -0.3, "Cu": 0.33, "Au": -0.18}, "charges_of_unlike_sites_e": {"Cu1": 0.39, "Cu2": 0.31}, "mean_basin_volumes_Å3": {"Pt": 17.9, "Cu": 11.7, "Au": 17.2}}, "structure": {"cell": {"a": 18.276, "b": 2.865, "c": 4.813, "beta": 105.01}, "sites": [["Pt", "2a", 0, 0, 0], ["Cu", "2d", 0, 0.5, 0.5], ["Cu", "4i", 0.2503, 0, 0.2521], ["Au", "4i", 0.1284, 0, 0.4725], ["Au", "4i", 0.3691, 0, 0.0277]], "relaxed_in": "r²SCAN", "starting_structure": "a calculated one from the Alexandria database"}, "ground_state": {"method": "r²SCAN", "program": "our DFT code", "energy_above_hull_meV_per_atom": 98, "magnetic_order": "none"}, "run_times": {"this_property": ["Our DFT code, r²SCAN single point with Bader charges (8 atoms, 784 k-points): 22 s on 16 vCPUs (Intel Xeon)."]}}